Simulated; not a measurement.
{"formula": "ZnS", "space_group": "F-43m", "property": "sound speeds, the Debye temperature, and rough estimates of the thermal conductivity", "method": {"name": "Christoffel's equation for sound, starting from the crystal as relaxed in r²SCAN+D4", "program": "dft", "run_in": "r²SCAN+D4", "by_quantity": ["Debye temperature, longitudinal speed of sound, transverse speed of sound: r²SCAN+D4, from the elastic constants"], "in_general": "The elastic constants, from strained cells in the ground state's own method, give the speeds and the Debye temperature. Cahill's model gives the conductivity of a glass, and Slack's formula a rough one for the crystal, with no scattering calculated and the anharmonicity guessed from Poisson's ratio. In our test on 51 measured crystals, with r²SCAN's elastic constants, Slack's was typically off by a factor of 2.6, either way. The ground state's own program gives the stresses. Our own scripts fit the elastic constants to them, and apply the published formulas."}, "values": {"longitudinal_sound_speed_of_a_polycrystal_in_km/s": 5.54, "shear_sound_speed_of_a_polycrystal_in_km/s": 2.93, "Debye_mean_of_the_sound_speeds_in_km/s": 3.23, "highest_sound_speed_in_any_direction_in_km/s": 5.95, "lowest_sound_speed_in_any_direction_in_km/s": 2.27, "acoustic_impedance_of_a_polycrystal_in_MRayl": 23.2, "Debye_temperature_from_the_elastic_constants_in_K": 358, "least_lattice_thermal_conductivity_at_300_K_by_Cahill's_model_in_W/(m_K)": 0.79, "lattice_thermal_conductivity_at_300_K_by_Slack's_formula_in_W/(m_K)": 11.9}, "structure": {"cell": {"a": 5.369}, "sites": [["Zn", "4a", 0, 0, 0], ["S", "4c", 0.25, 0.25, 0.25]], "relaxed_in": "r²SCAN+D4", "starting_structure": "a measured one from the Crystallography Open Database"}, "notes_on_the_results": {"notes": ["Sound, from the elastic constants by the DFT code's r²SCAN+D4: in a polycrystal 5.54 km/s lengthwise and 2.93 in shear, from a bulk modulus of 80.8 GPa, a shear modulus of 35.8 GPa and a density of 4.18 g/cm³. Its acoustic impedance is 23.2 MRayl.", "The three waves' speeds in km/s are 5.12, 3.47 and 3.47 along a. Over all directions they range from 2.27 to 5.95.", "Debye temperature: 358 K, from a mean speed of 3.23 km/s, which is over the single crystal's directions and weights the slowest waves most.", "Cahill's model gives 0.79 W/(m K) at 300 K for the conductivity that its lattice would have as a glass, which is roughly the least that it could have.", "Slack's formula gives 12 W/(m K) at 300 K, for 2 atoms in the primitive cell and a Grüneisen parameter of 1.82, which is only guessed from Poisson's ratio, 0.31. No scattering of phonons was calculated.", "A scan of these strained cells with the program dftd4 found no sharp step in D4."]}, "run_times": {"this_calculation": ["r²SCAN+D4 relaxation in a fixed cell for the elastic constants, 3 runs (2 atoms, 8×8×8 k-mesh): from 3 s (1 step) to 24 s (3 steps) on 4 vCPUs, summing to 35 s.", "dftd4, D4 dispersion coefficients under strain (2 atoms): 2 s on 4 vCPUs (AMD EPYC).", "Together these used 2.5 vCPU-minutes."]}}